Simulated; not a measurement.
{"formula": "PrH2I", "space_group": "R-3m", "property": "orbital make-up of the electronic states", "method": {"name": "r²SCAN+rVV10, with Löwdin's projections of the states", "program": "our DFT code", "known_error": "In our tests on 61 crystals, our DFT code and VASP agreed within 0.05 eV on a centre and 1 point on a share nine times in ten, but another choice of orbitals often changes a share by 10 to 60% of itself, and typically moves a centre by 0.1 eV, or by 0.3 for an early metal's d and 0.7 for a metal's p."}, "notes": ["Our DFT code projects the states on free atoms' orbitals, made orthogonal by Löwdin's method, and our own script averages over energy, so counts and shares are approximate.", "A shell's centre is the mean energy of the middle 80% of its filled states, over all its element's atoms, and its marks are the means around their 10% and 90% points. Its count includes its share of the bonds, so a formally empty shell has one too.", "Energies are from the valence-band top, and states are counted down to −12 eV, or −17 for Pr 5d and I 5p. A shell may have gaps between its marks, so its centre is a mean and needn't be a level. Weight in a distant band can pull a mark far out, and the centre too.", "The shares of the highest filled and the lowest empty state are means over any states that are degenerate with them. Those within 0.3 eV can differ, since a flatter band nearby can outweigh that state.", "The rest of the states lies in shells that aren't named, such as most elements' outer s, or in no orbital, as between the atoms. Most metals' empty p shells aren't projected on, so their neighbours' counts and shares take in part of that weight.", "The d shell of Pr is wide enough to take in part of the neighbours' states, so its weight in the filled states can be too high.", "These states are calculated without spin–orbit coupling, which would split I 5p.", "The remaining notes are on the crystal's structure and ground state.", "Pr is calculated as trivalent, with its 4f electrons held in the core, so their moment and levels are left out. Its PAW file is pslibrary's, regenerated with an added f projector that was set by agreement with VASP.", "The gap in r²SCAN+rVV10 is usually too narrow, but the 4f levels that are left out, above all Pr's and Tb's, can really lie inside a wide gap, and make the real one narrower still.", "The ground state's values with spin–orbit coupling are our DFT code's without it, plus the changes that VASP finds in r²SCAN, since our DFT code can't add it with our PAW files that hold 4f electrons in the core."], "structure": {"cell": {"a": 4.037, "c": 33.88}, "sites": [["Pr", "6c", 0, 0, 0.117], ["H", "6c", 0, 0, 0.1869], ["H", "6c", 0, 0, 0.4555], ["I", "6c", 0, 0, 0.282]], "relaxed_in": "r²SCAN+rVV10", "starting_structure": "a calculated one, made by putting other elements into a structure from the Materials Project or the Crystallography Open Database and relaxing it with the learned potential PET-OMat"}, "values": {"filled_shells": {"Pr 5d": {"electrons_per_atom": 1.9, "centre_eV": -2.88, "lower_mark_eV": null, "upper_mark_eV": -1.7}, "H 1s": {"electrons_per_atom": 1.2, "centre_eV": -3.07, "lower_mark_eV": -4.7, "upper_mark_eV": -1.7}, "I 5p": {"electrons_per_atom": 5.2, "centre_eV": -2.35, "lower_mark_eV": -3.7, "upper_mark_eV": -1.4}}, "shares_within_0.3_eV_of_the_valence_band_top_percent": {"H 1s": 77, "I 5p": 13, "Pr 5d": 8, "the rest": 3}, "shares_within_0.3_eV_of_the_conduction_band_bottom_percent": {"Pr 5d": 83, "I 5p": 11, "H 1s": 1, "the rest": 4}, "shares_of_the_highest_filled_state_percent": {"H 1s": 90, "I 5p": 5, "Pr 5d": 1, "the rest": 4}, "shares_of_the_lowest_empty_state_percent": {"Pr 5d": 88, "I 5p": 7, "the rest": 4}}, "ground_state": {"method": "r²SCAN+rVV10", "program": "our DFT code", "energy_above_hull_meV_per_atom": 0, "magnetic_order_without_4f_moments": "none"}, "notes_on_the_results": {"notes": ["Part of Pr 5d lies far down, among the s bands, which pull its lower mark down to −5.6 eV, so that isn't given as a value."]}, "run_times": {"this_property": ["Our DFT code, r²SCAN+rVV10 single point with density of states (8 atoms, 7×7×7 k-mesh, 16×16×16 k-mesh for the density of states): 22 s on 16 vCPUs (Intel Xeon)."]}}